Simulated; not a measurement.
{"material": "amorphous Ti₀.₇Zr₀.₃O₂ on GaN", "family": "amorphous insulators on GaN and silicon carbide", "design": {"channel": "GaN", "host": "Ti", "guest": "Zr", "share": 0.3, "nitrogen": 0}, "what": "one periodic stack of amorphous Ti₀.₇Zr₀.₃O₂ and GaN(0001), with two interfaces", "formula": "Ga120Ti25Zr11H18N120O81", "method": "Quenched from the melt with the learned potential PET-MAD, and partly relaxed in r²SCAN with the channel's inner planes held. The barriers use this stack's line-up, HSE06 edges for the channel, and dielectric-dependent PBE0 edges for the vibrating glass. The channel is two mirrored halves, whose backs are capped with hydrogen and face each other across a gap.", "check_against_measurements": {"summary": "Barriers for holes were compared with 18 photoemission values from three groups, mostly of simple oxides on GaN. A change of insulator within one group's values was 0.63 eV off, against 1.03 eV for predicting no change, but among the metal oxides alone it was hardly better than predicting no change. Barriers for electrons failed the same check (1.6 eV off, no better than no change), and oxynitrides, the interface's own dipole and the other properties are unchecked.", "properties": {"barrier for holes": {"bar": "missed, with an error in a change of 0.63 eV, where 0.5 was allowed and predicting no change gives 1.03", "least_change_taken_as_resolved": "0.65 eV"}}, "failed": {"barrier for electrons": "an error in a change of 1.63 eV, against a bar of 0.50 and 1.60 for predicting no change"}}, "known_limit": "Against 12 measured cases on GaN and SiC, ten of this method's conduction edges were within about 0.8 eV, as often high as low. MgO's was about 3 eV too low, and that of an oxide of Al and Ti 1.5 eV too high. So a change in the barrier for electrons between insulators was no better than predicting none.", "caveats": ["By our own rule, a cell is partly crystallised if its cations' strongest Bragg peak is over half a perfect crystal's. Glassy ones have 0.15 to 0.4 of it, and some lie between.", "The hybrid's gaps of these glasses can miss those of real films by about 2 eV either way. Silica's is 9.9 eV against a measured 8.9 (Afanas'ev and Stesmans, 2000), and MgO's barriers on GaN are 2.3 eV for holes and 0.1 for electrons, against a measured 1.2 and 2.8 (Supardan and colleagues, 2019)."], "against_photoemission": "This very pair wasn't compared. In the check's TiO₂ on GaN, the insulator's conduction edge over the channel's valence edge is 0.53 eV above one group's measured value, and the barrier for holes is 0.34 eV above one group's measured value. This design may miss by another amount.", "quench_ps": 13.8, "partly_crystallised": false, "strongest_bragg_peak_of_the_cations": 0.299, "barriers_ev": {"electrons": 1.072, "holes": 0.381}, "r2scan_gap_at_one_k_point_ev": 2.128, "largest_force_left_ev_angstrom": 0.056, "structure_from_learned_potential": {"lattice_angstrom": [[9.567, 5.524, 0.0], [-9.567, 5.524, 0.0], [0.0, 0.0, 46.14]], "sites_fractional": [["Ga", 0.0027, 0.4944, 0.6063], ["Ga", 0.1654, 0.8351, 0.6098], ["Ga", 0.994, 0.9959, 0.609], ["Ga", 0.1688, 0.3336, 0.6051], ["Ga", 0.3347, 0.666, 0.6004], ["Ga", 0.3278, 0.161, 0.6074], ["Ga", 0.5016, 0.497, 0.61], ["Ga", 0.6666, 0.829, 0.6067], ["Ga", 0.5091, 0.002, 0.6091], ["Ga", 0.6692, 0.3401, 0.6101], ["Ga", 0.8371, 0.6715, 0.6071], ["Ga", 0.8331, 0.1646, 0.608], ["N", 0.1674, 0.668, 0.5949], ["N", 0.3379, 0.9976, 0.5957], ["N", 0.1618, 0.1626, 0.5935], ["N", 0.3391, 0.5013, 0.5932], ["N", 0.5011, 0.8322, 0.5933], ["N", 0.4982, 0.3286, 0.5952], ["N", 0.6649, 0.6584, 0.5933], ["N", 0.8303, 0.9977, 0.5937], ["N", 0.6701, 0.1746, 0.595], ["N", 0.837, 0.5012, 0.5945], ["N", 0.0033, 0.8358, 0.5933], ["N", 0.001, 0.3301, 0.5927], ["Ga", 0.165, 0.6675, 0.5512], ["Ga", 0.3342, 0.9995, 0.5526], ["Ga", 0.1654, 0.1649, 0.5515], ["Ga", 0.335, 0.4989, 0.5506], ["Ga", 0.5021, 0.8352, 0.5508], ["Ga", 0.5004, 0.3328, 0.5524], ["Ga", 0.6662, 0.6648, 0.5516], ["Ga", 0.8338, 0.0001, 0.5518], ["Ga", 0.6675, 0.1687, 0.5524], ["Ga", 0.8328, 0.4998, 0.552], ["Ga", 0.0003, 0.834, 0.5517], ["Ga", 0.9994, 0.3323, 0.551], ["N", 0.0, 0.5, 0.5379], ["N", 0.1667, 0.8333, 0.5379], ["N", 0.0, 0.0, 0.5379], ["N", 0.1667, 0.3333, 0.5379], ["N", 0.3333, 0.6667, 0.5379], ["N", 0.3333, 0.1667, 0.5379], ["N", 0.5, 0.5, 0.5379], ["N", 0.6667, 0.8333, 0.5379], ["N", 0.5, 0.0, 0.5379], ["N", 0.6667, 0.3333, 0.5379], ["N", 0.8333, 0.6667, 0.5379], ["N", 0.8333, 0.1667, 0.5379], ["Ga", 0.0, 0.5, 0.4955], ["Ga", 0.1667, 0.8333, 0.4955], ["Ga", 0.0, 0.0, 0.4955], ["Ga", 0.1667, 0.3333, 0.4955], ["Ga", 0.3333, 0.6667, 0.4955], ["Ga", 0.3333, 0.1667, 0.4955], ["Ga", 0.5, 0.5, 0.4955], ["Ga", 0.6667, 0.8333, 0.4955], ["Ga", 0.5, 0.0, 0.4955], ["Ga", 0.6667, 0.3333, 0.4955], ["Ga", 0.8333, 0.6667, 0.4955], ["Ga", 0.8333, 0.1667, 0.4955], ["N", 0.1667, 0.6667, 0.4816], ["N", 0.3333, 1.0, 0.4816], ["N", 0.1667, 0.1667, 0.4816], ["N", 0.3333, 0.5, 0.4816], ["N", 0.5, 0.8333, 0.4816], ["N", 0.5, 0.3333, 0.4816], ["N", 0.6667, 0.6667, 0.4816], ["N", 0.8333, 1.0, 0.4816], ["N", 0.6667, 0.1667, 0.4816], ["N", 0.8333, 0.5, 0.4816], ["N", 0.0, 0.8333, 0.4816], ["N", 1.0, 0.3333, 0.4816], ["Ga", 0.1667, 0.6667, 0.4392], ["Ga", 0.3333, 1.0, 0.4392], ["Ga", 0.1667, 0.1667, 0.4392], ["Ga", 0.3333, 0.5, 0.4392], ["Ga", 0.5, 0.8333, 0.4392], ["Ga", 0.5, 0.3333, 0.4392], ["Ga", 0.6667, 0.6667, 0.4392], ["Ga", 0.8333, 1.0, 0.4392], ["Ga", 0.6667, 0.1667, 0.4392], ["Ga", 0.8333, 0.5, 0.4392], ["Ga", 0.0, 0.8333, 0.4392], ["Ga", 1.0, 0.3333, 0.4392], ["N", 0.0, 0.5, 0.4254], ["N", 0.1667, 0.8333, 0.4254], ["N", 0.0, 0.0, 0.4254], ["N", 0.1667, 0.3333, 0.4254], ["N", 0.3333, 0.6667, 0.4254], ["N", 0.3333, 0.1667, 0.4254], ["N", 0.5, 0.5, 0.4254], ["N", 0.6667, 0.8333, 0.4254], ["N", 0.5, 0.0, 0.4254], ["N", 0.6667, 0.3333, 0.4254], ["N", 0.8333, 0.6667, 0.4254], ["N", 0.8333, 0.1667, 0.4254], ["Ga", 0.0, 0.5, 0.3829], ["Ga", 0.1667, 0.8333, 0.3829], ["Ga", 0.0, 0.0, 0.3829], ["Ga", 0.1667, 0.3333, 0.3829], ["Ga", 0.3333, 0.6667, 0.3829], ["Ga", 0.3333, 0.1667, 0.3829], ["Ga", 0.5, 0.5, 0.3829], ["Ga", 0.6667, 0.8333, 0.3829], ["Ga", 0.5, 0.0, 0.3829], ["Ga", 0.6667, 0.3333, 0.3829], ["Ga", 0.8333, 0.6667, 0.3829], ["Ga", 0.8333, 0.1667, 0.3829], ["N", 0.1667, 0.6667, 0.3691], ["N", 0.3333, 1.0, 0.3691], ["N", 0.1667, 0.1667, 0.3691], ["N", 0.3333, 0.5, 0.3691], ["N", 0.5, 0.8333, 0.3691], ["N", 0.5, 0.3333, 0.3691], ["N", 0.6667, 0.6667, 0.3691], ["N", 0.8333, 1.0, 0.3691], ["N", 0.6667, 0.1667, 0.3691], ["N", 0.8333, 0.5, 0.3691], ["N", 0.0, 0.8333, 0.3691], ["N", 1.0, 0.3333, 0.3691], ["H", 0.3333, 1.0, 0.347], ["H", 0.1667, 0.1667, 0.347], ["H", 0.3333, 0.5, 0.347], ["H", 0.5, 0.8333, 0.347], ["H", 0.6667, 0.6667, 0.347], ["H", 0.6667, 0.1667, 0.347], ["H", 0.8333, 0.5, 0.347], ["H", 0.0, 0.8333, 0.347], ["H", 1.0, 0.3333, 0.347], ["Ga", 0.9987, 0.5041, 0.001], ["Ga", 0.1666, 0.8375, 0.0002], ["Ga", 0.0009, 0.006, 0.9991], ["Ga", 0.1663, 0.3356, 0.0016], ["Ga", 0.3383, 0.6702, 0.0002], ["Ga", 0.3339, 0.1682, 0.0002], ["Ga", 0.498, 0.5011, 0.0004], ["Ga", 0.6673, 0.84, 0.9993], ["Ga", 0.4979, 0.9998, 0.0], ["Ga", 0.6653, 0.3357, 0.0011], ["Ga", 0.8313, 0.671, 0.0014], ["Ga", 0.8348, 0.1739, 0.9982], ["N", 0.1689, 0.6701, 0.013], ["N", 0.333, 0.0004, 0.0142], ["N", 0.1669, 0.1684, 0.0143], ["N", 0.3324, 0.5017, 0.0142], ["N", 0.5025, 0.8369, 0.0148], ["N", 0.4989, 0.3343, 0.0143], ["N", 0.6648, 0.6721, 0.0138], ["N", 0.8349, 0.0071, 0.0128], ["N", 0.6659, 0.1672, 0.0132], ["N", 0.8318, 0.5039, 0.0148], ["N", 0.9996, 0.8386, 0.014], ["N", 0.9991, 0.3381, 0.0142], ["Ga", 0.1674, 0.6673, 0.0559], ["Ga", 0.3336, 1.0, 0.0562], ["Ga", 0.1666, 0.1663, 0.0563], ["Ga", 0.3334, 0.5004, 0.0564], ["Ga", 0.5008, 0.834, 0.0564], ["Ga", 0.4997, 0.3332, 0.0563], ["Ga", 0.6663, 0.6677, 0.0561], ["Ga", 0.8337, 0.0011, 0.0556], ["Ga", 0.6668, 0.1662, 0.0558], ["Ga", 0.8331, 0.5005, 0.0567], ["Ga", 0.0002, 0.8345, 0.0562], ["Ga", 0.9994, 0.3335, 0.0563], ["N", 0.0, 0.5, 0.0702], ["N", 0.1667, 0.8333, 0.0702], ["N", 0.0, 0.0, 0.0702], ["N", 0.1667, 0.3333, 0.0702], ["N", 0.3333, 0.6667, 0.0702], ["N", 0.3333, 0.1667, 0.0702], ["N", 0.5, 0.5, 0.0702], ["N", 0.6667, 0.8333, 0.0702], ["N", 0.5, 0.0, 0.0702], ["N", 0.6667, 0.3333, 0.0702], ["N", 0.8333, 0.6667, 0.0702], ["N", 0.8333, 0.1667, 0.0702], ["Ga", 0.0, 0.5, 0.1126], ["Ga", 0.1667, 0.8333, 0.1126], ["Ga", 0.0, 0.0, 0.1126], ["Ga", 0.1667, 0.3333, 0.1126], ["Ga", 0.3333, 0.6667, 0.1126], ["Ga", 0.3333, 0.1667, 0.1126], ["Ga", 0.5, 0.5, 0.1126], ["Ga", 0.6667, 0.8333, 0.1126], ["Ga", 0.5, 0.0, 0.1126], ["Ga", 0.6667, 0.3333, 0.1126], ["Ga", 0.8333, 0.6667, 0.1126], ["Ga", 0.8333, 0.1667, 0.1126], ["N", 0.1667, 0.6667, 0.1265], ["N", 0.3333, 1.0, 0.1265], ["N", 0.1667, 0.1667, 0.1265], ["N", 0.3333, 0.5, 0.1265], ["N", 0.5, 0.8333, 0.1265], ["N", 0.5, 0.3333, 0.1265], ["N", 0.6667, 0.6667, 0.1265], ["N", 0.8333, 1.0, 0.1265], ["N", 0.6667, 0.1667, 0.1265], ["N", 0.8333, 0.5, 0.1265], ["N", 0.0, 0.8333, 0.1265], ["N", 1.0, 0.3333, 0.1265], ["Ga", 0.1667, 0.6667, 0.1689], ["Ga", 0.3333, 1.0, 0.1689], ["Ga", 0.1667, 0.1667, 0.1689], ["Ga", 0.3333, 0.5, 0.1689], ["Ga", 0.5, 0.8333, 0.1689], ["Ga", 0.5, 0.3333, 0.1689], ["Ga", 0.6667, 0.6667, 0.1689], ["Ga", 0.8333, 1.0, 0.1689], ["Ga", 0.6667, 0.1667, 0.1689], ["Ga", 0.8333, 0.5, 0.1689], ["Ga", 0.0, 0.8333, 0.1689], ["Ga", 1.0, 0.3333, 0.1689], ["N", 0.0, 0.5, 0.1827], ["N", 0.1667, 0.8333, 0.1827], ["N", 0.0, 0.0, 0.1827], ["N", 0.1667, 0.3333, 0.1827], ["N", 0.3333, 0.6667, 0.1827], ["N", 0.3333, 0.1667, 0.1827], ["N", 0.5, 0.5, 0.1827], ["N", 0.6667, 0.8333, 0.1827], ["N", 0.5, 0.0, 0.1827], ["N", 0.6667, 0.3333, 0.1827], ["N", 0.8333, 0.6667, 0.1827], ["N", 0.8333, 0.1667, 0.1827], ["Ga", 0.0, 0.5, 0.2252], ["Ga", 0.1667, 0.8333, 0.2252], ["Ga", 0.0, 0.0, 0.2252], ["Ga", 0.1667, 0.3333, 0.2252], ["Ga", 0.3333, 0.6667, 0.2252], ["Ga", 0.3333, 0.1667, 0.2252], ["Ga", 0.5, 0.5, 0.2252], ["Ga", 0.6667, 0.8333, 0.2252], ["Ga", 0.5, 0.0, 0.2252], ["Ga", 0.6667, 0.3333, 0.2252], ["Ga", 0.8333, 0.6667, 0.2252], ["Ga", 0.8333, 0.1667, 0.2252], ["N", 0.1667, 0.6667, 0.239], ["N", 0.3333, 1.0, 0.239], ["N", 0.1667, 0.1667, 0.239], ["N", 0.3333, 0.5, 0.239], ["N", 0.5, 0.8333, 0.239], ["N", 0.5, 0.3333, 0.239], ["N", 0.6667, 0.6667, 0.239], ["N", 0.8333, 1.0, 0.239], ["N", 0.6667, 0.1667, 0.239], ["N", 0.8333, 0.5, 0.239], ["N", 0.0, 0.8333, 0.239], ["N", 1.0, 0.3333, 0.239], ["H", 0.3333, 1.0, 0.2611], ["H", 0.1667, 0.1667, 0.2611], ["H", 0.3333, 0.5, 0.2611], ["H", 0.5, 0.8333, 0.2611], ["H", 0.6667, 0.6667, 0.2611], ["H", 0.6667, 0.1667, 0.2611], ["H", 0.8333, 0.5, 0.2611], ["H", 0.0, 0.8333, 0.2611], ["H", 1.0, 0.3333, 0.2611], ["Zr", 0.695, 0.3001, 0.8151], ["O", 0.1761, 0.7794, 0.858], ["O", 0.6816, 0.338, 0.9613], ["O", 0.9693, 0.8646, 0.6996], ["Ti", 0.2838, 0.2859, 0.6676], ["Ti", 0.1409, 0.2276, 0.7826], ["O", 0.641, 0.1073, 0.8384], ["O", 0.4859, 0.969, 0.9604], ["Zr", 0.7457, 0.1302, 0.8761], ["O", 0.1937, 0.3684, 0.6443], ["O", 0.7292, 0.2709, 0.9039], ["O", 0.0745, 0.6565, 0.9088], ["O", 0.8396, 0.2561, 0.6955], ["O", 0.5208, 0.687, 0.7633], ["Ti", 0.345, 0.3483, 0.8977], ["O", 0.8604, 0.0513, 0.9124], ["O", 0.0329, 0.7469, 0.7612], ["O", 0.8898, 0.5316, 0.6987], ["O", 0.9697, 0.9599, 0.6484], ["Ti", 0.4953, 0.84, 0.9402], ["O", 0.3404, 0.7428, 0.9089], ["O", 0.9758, 0.5197, 0.9609], ["O", 0.7954, 0.7334, 0.7606], ["O", 0.8388, 0.6062, 0.8661], ["O", 0.6574, 0.9834, 0.7858], ["O", 0.8632, 0.272, 0.802], ["O", 0.0135, 0.2459, 0.7544], ["Ti", 0.8837, 0.5352, 0.662], ["O", 0.0027, 0.4773, 0.6466], ["Ti", 0.309, 0.0702, 0.7855], ["Zr", 0.0167, 0.7765, 0.8773], ["O", 0.5508, 0.9852, 0.9008], ["O", 0.1438, 0.0534, 0.7641], ["O", 0.6783, 0.8717, 0.9584], ["Zr", 0.6522, 0.5562, 0.933], ["O", 0.8027, 0.4806, 0.7915], ["O", 0.8403, 0.9745, 0.7519], ["Ti", 0.8173, 0.3503, 0.9389], ["O", 0.0086, 0.9219, 0.8538], ["O", 0.1763, 0.1938, 0.9142], ["O", 0.8114, 0.5161, 0.9187], ["O", 0.8286, 0.6788, 0.9611], ["O", 0.4068, 0.089, 0.7535], ["Zr", 0.0283, 0.3155, 0.6735], ["Ti", 0.3717, 0.8945, 0.8871], ["Ti", 0.7935, 0.8192, 0.6725], ["O", 0.8597, 0.2185, 0.958], ["O", 0.415, 0.3204, 0.6967], ["Ti", 0.593, 0.4513, 0.6808], ["O", 0.5583, 0.071, 0.6972], ["O", 0.1615, 0.372, 0.8083], ["O", 0.8271, 0.3599, 0.8539], ["O", 0.994, 0.0166, 0.958], ["O", 0.2714, 0.1402, 0.6463], ["O", 0.2646, 0.9719, 0.9006], ["Ti", 0.2492, 0.7576, 0.8239], ["O", 0.6776, 0.6284, 0.6893], ["Zr", 0.9759, 0.8815, 0.7442], ["Zr", 0.0224, 0.3783, 0.8334], ["Ti", 0.6935, 0.065, 0.6752], ["O", 0.2327, 0.5928, 0.7636], ["Zr", 0.1779, 0.0204, 0.9337], ["O", 0.8577, 0.1721, 0.6472], ["O", 0.8669, 0.679, 0.6467], ["O", 0.3315, 0.3207, 0.86], ["O", 0.9668, 0.462, 0.7472], ["O", 0.3899, 0.71, 0.8116], ["O", 0.7308, 0.8314, 0.8131], ["O", 0.1431, 0.4535, 0.7038], ["O", 0.3164, 0.136, 0.9615], ["Ti", 0.4288, 0.3347, 0.8259], ["Ti", 0.1194, 0.9566, 0.6717], ["O", 0.9399, 0.1888, 0.8563], ["Zr", 0.5805, 0.8977, 0.825], ["Ti", 0.3706, 0.5676, 0.7831], ["Ti", 0.181, 0.5478, 0.9012], ["O", 0.1439, 0.32, 0.9624], ["O", 0.9656, 0.0998, 0.8006], ["Ti", 0.9786, 0.5805, 0.7776], ["O", 0.1572, 0.8458, 0.6494], ["O", 0.0242, 0.3716, 0.9151], ["Ti", 0.8285, 0.1357, 0.7713], ["O", 0.4557, 0.4818, 0.8069], ["O", 0.978, 0.8414, 0.9171], ["O", 0.2719, 0.3877, 0.7589], ["O", 0.5403, 0.4081, 0.9018], ["O", 0.4158, 0.8736, 0.8495], ["O", 0.3109, 0.4861, 0.9051], ["O", 0.7401, 0.2096, 0.7501], ["Ti", 0.7314, 0.43, 0.8779], ["O", 0.6954, 0.7371, 0.914], ["O", 0.5077, 0.4971, 0.9615], ["Zr", 0.4494, 0.1494, 0.7137], ["Ti", 0.8039, 0.3516, 0.7232], ["O", 0.4711, 0.4445, 0.649], ["Ti", 0.7042, 0.8172, 0.7726], ["Zr", 0.8975, 0.9944, 0.8377], ["O", 0.7475, 0.9431, 0.6885], ["Ti", 0.8283, 0.8965, 0.9315], ["O", 0.1517, 0.5203, 0.8643], ["O", 0.1184, 0.1998, 0.6859], ["O", 0.6037, 0.3726, 0.8467], ["O", 0.2562, 0.0284, 0.6984], ["O", 0.7136, 0.9388, 0.8595], ["O", 0.1343, 0.8303, 0.96], ["Ti", 0.9887, 0.6743, 0.9408], ["O", 0.4893, 0.2167, 0.8031], ["O", 0.5787, 0.9931, 0.6441], ["O", 0.6761, 0.7819, 0.6436], ["O", 0.6389, 0.3493, 0.7122], ["Ti", 0.0275, 0.2276, 0.9346], ["O", 0.3848, 0.6918, 0.9616], ["O", 0.2704, 0.9034, 0.8022], ["Ti", 0.1366, 0.4359, 0.7425], ["O", 0.694, 0.3943, 0.651], ["O", 0.2611, 0.1931, 0.8073], ["O", 0.0806, 0.589, 0.8118]]}, "structure_after_r2scan": {"lattice_angstrom": [[9.567, 5.524, 0.0], [-9.567, 5.524, 0.0], [0.0, 0.0, 46.14]], "sites_fractional": [["Ga", 0.0039, 0.4939, 0.6066], ["Ga", 0.1667, 0.8346, 0.6099], ["Ga", 0.9954, 0.9954, 0.6094], ["Ga", 0.1698, 0.333, 0.6055], ["Ga", 0.3358, 0.6657, 0.6011], ["Ga", 0.3292, 0.1607, 0.6077], ["Ga", 0.5028, 0.4968, 0.6104], ["Ga", 0.6676, 0.8285, 0.6073], ["Ga", 0.511, 0.0015, 0.6095], ["Ga", 0.6702, 0.3395, 0.6103], ["Ga", 0.8382, 0.6712, 0.6074], ["Ga", 0.8344, 0.1638, 0.6085], ["N", 0.1683, 0.6674, 0.5948], ["N", 0.3394, 0.9975, 0.5958], ["N", 0.1634, 0.1624, 0.5937], ["N", 0.3401, 0.5009, 0.5935], ["N", 0.5024, 0.8318, 0.5935], ["N", 0.4993, 0.3285, 0.5953], ["N", 0.6661, 0.6582, 0.5935], ["N", 0.8316, 0.9971, 0.5939], ["N", 0.6718, 0.1741, 0.5951], ["N", 0.8382, 0.5009, 0.5946], ["N", 0.0045, 0.8355, 0.5934], ["N", 0.0022, 0.3297, 0.5929], ["Ga", 0.1652, 0.6674, 0.5514], ["Ga", 0.3344, 0.9996, 0.5528], ["Ga", 0.1654, 0.1649, 0.5518], ["Ga", 0.3351, 0.499, 0.5509], ["Ga", 0.5022, 0.8351, 0.551], ["Ga", 0.5005, 0.3328, 0.5527], ["Ga", 0.6664, 0.6648, 0.5519], ["Ga", 0.8339, 0.0001, 0.552], ["Ga", 0.6678, 0.1688, 0.5527], ["Ga", 0.8329, 0.4999, 0.5522], ["Ga", 0.0004, 0.834, 0.5519], ["Ga", 0.9995, 0.3322, 0.5513], ["N", 0.0, 0.5, 0.5379], ["N", 0.1667, 0.8333, 0.5379], ["N", 0.0, 0.0, 0.5379], ["N", 0.1667, 0.3333, 0.5379], ["N", 0.3333, 0.6667, 0.5379], ["N", 0.3333, 0.1667, 0.5379], ["N", 0.5, 0.5, 0.5379], ["N", 0.6667, 0.8333, 0.5379], ["N", 0.5, 0.0, 0.5379], ["N", 0.6667, 0.3333, 0.5379], ["N", 0.8333, 0.6667, 0.5379], ["N", 0.8333, 0.1667, 0.5379], ["Ga", 0.0, 0.5, 0.4955], ["Ga", 0.1667, 0.8333, 0.4955], ["Ga", 0.0, 0.0, 0.4955], ["Ga", 0.1667, 0.3333, 0.4955], ["Ga", 0.3333, 0.6667, 0.4955], ["Ga", 0.3333, 0.1667, 0.4955], ["Ga", 0.5, 0.5, 0.4955], ["Ga", 0.6667, 0.8333, 0.4955], ["Ga", 0.5, 0.0, 0.4955], ["Ga", 0.6667, 0.3333, 0.4955], ["Ga", 0.8333, 0.6667, 0.4955], ["Ga", 0.8333, 0.1667, 0.4955], ["N", 0.1667, 0.6667, 0.4816], ["N", 0.3333, 1.0, 0.4816], ["N", 0.1667, 0.1667, 0.4816], ["N", 0.3333, 0.5, 0.4816], ["N", 0.5, 0.8333, 0.4816], ["N", 0.5, 0.3333, 0.4816], ["N", 0.6667, 0.6667, 0.4816], ["N", 0.8333, 1.0, 0.4816], ["N", 0.6667, 0.1667, 0.4816], ["N", 0.8333, 0.5, 0.4816], ["N", 0.0, 0.8333, 0.4816], ["N", 1.0, 0.3333, 0.4816], ["Ga", 0.1667, 0.6667, 0.4392], ["Ga", 0.3333, 1.0, 0.4392], ["Ga", 0.1667, 0.1667, 0.4392], ["Ga", 0.3333, 0.5, 0.4392], ["Ga", 0.5, 0.8333, 0.4392], ["Ga", 0.5, 0.3333, 0.4392], ["Ga", 0.6667, 0.6667, 0.4392], ["Ga", 0.8333, 1.0, 0.4392], ["Ga", 0.6667, 0.1667, 0.4392], ["Ga", 0.8333, 0.5, 0.4392], ["Ga", 0.0, 0.8333, 0.4392], ["Ga", 1.0, 0.3333, 0.4392], ["N", 0.0, 0.5, 0.4254], ["N", 0.1667, 0.8333, 0.4254], ["N", 0.0, 0.0, 0.4254], ["N", 0.1667, 0.3333, 0.4254], ["N", 0.3333, 0.6667, 0.4254], ["N", 0.3333, 0.1667, 0.4254], ["N", 0.5, 0.5, 0.4254], ["N", 0.6667, 0.8333, 0.4254], ["N", 0.5, 0.0, 0.4254], ["N", 0.6667, 0.3333, 0.4254], ["N", 0.8333, 0.6667, 0.4254], ["N", 0.8333, 0.1667, 0.4254], ["Ga", 0.0, 0.5, 0.3829], ["Ga", 0.1667, 0.8333, 0.3829], ["Ga", 0.0, 0.0, 0.3829], ["Ga", 0.1667, 0.3333, 0.3829], ["Ga", 0.3333, 0.6667, 0.3829], ["Ga", 0.3333, 0.1667, 0.3829], ["Ga", 0.5, 0.5, 0.3829], ["Ga", 0.6667, 0.8333, 0.3829], ["Ga", 0.5, 0.0, 0.3829], ["Ga", 0.6667, 0.3333, 0.3829], ["Ga", 0.8333, 0.6667, 0.3829], ["Ga", 0.8333, 0.1667, 0.3829], ["N", 0.1667, 0.6667, 0.3691], ["N", 0.3333, 1.0, 0.3691], ["N", 0.1667, 0.1667, 0.3691], ["N", 0.3333, 0.5, 0.3691], ["N", 0.5, 0.8333, 0.3691], ["N", 0.5, 0.3333, 0.3691], ["N", 0.6667, 0.6667, 0.3691], ["N", 0.8333, 1.0, 0.3691], ["N", 0.6667, 0.1667, 0.3691], ["N", 0.8333, 0.5, 0.3691], ["N", 0.0, 0.8333, 0.3691], ["N", 1.0, 0.3333, 0.3691], ["H", 0.3333, 1.0, 0.347], ["H", 0.1667, 0.1667, 0.347], ["H", 0.3333, 0.5, 0.347], ["H", 0.5, 0.8333, 0.347], ["H", 0.6667, 0.6667, 0.347], ["H", 0.6667, 0.1667, 0.347], ["H", 0.8333, 0.5, 0.347], ["H", 0.0, 0.8333, 0.347], ["H", 1.0, 0.3333, 0.347], ["Ga", 0.9965, 0.5027, 0.0008], ["Ga", 0.1641, 0.8352, 0.0001], ["Ga", 0.9989, 0.0037, 0.9993], ["Ga", 0.1645, 0.3335, 0.0017], ["Ga", 0.3356, 0.6686, 0.0002], ["Ga", 0.3318, 0.1664, 0.0003], ["Ga", 0.4973, 0.5009, 0.0015], ["Ga", 0.6655, 0.8378, 0.9994], ["Ga", 0.4962, 0.9979, 0.9998], ["Ga", 0.6639, 0.3345, 0.0003], ["Ga", 0.8294, 0.6693, 0.001], ["Ga", 0.833, 0.1726, 0.9983], ["N", 0.1666, 0.6685, 0.0131], ["N", 0.3315, 0.9984, 0.0141], ["N", 0.1649, 0.1665, 0.0144], ["N", 0.3302, 0.5003, 0.0144], ["N", 0.5008, 0.8351, 0.0147], ["N", 0.4979, 0.3324, 0.0142], ["N", 0.6648, 0.6719, 0.0143], ["N", 0.8331, 0.0059, 0.0128], ["N", 0.6643, 0.1665, 0.0129], ["N", 0.8298, 0.5022, 0.0146], ["N", 0.9978, 0.8366, 0.014], ["N", 0.9973, 0.3369, 0.0141], ["Ga", 0.167, 0.6671, 0.0559], ["Ga", 0.3333, 0.9996, 0.0561], ["Ga", 0.1663, 0.1661, 0.0563], ["Ga", 0.3329, 0.5002, 0.0564], ["Ga", 0.5006, 0.8338, 0.0563], ["Ga", 0.4997, 0.3328, 0.0563], ["Ga", 0.6667, 0.668, 0.0563], ["Ga", 0.8334, 0.001, 0.0555], ["Ga", 0.6665, 0.1663, 0.0556], ["Ga", 0.8327, 0.5003, 0.0564], ["Ga", 0.9998, 0.8342, 0.0561], ["Ga", 0.9992, 0.3335, 0.0562], ["N", 0.0, 0.5, 0.0702], ["N", 0.1667, 0.8333, 0.0702], ["N", 0.0, 0.0, 0.0702], ["N", 0.1667, 0.3333, 0.0702], ["N", 0.3333, 0.6667, 0.0702], ["N", 0.3333, 0.1667, 0.0702], ["N", 0.5, 0.5, 0.0702], ["N", 0.6667, 0.8333, 0.0702], ["N", 0.5, 0.0, 0.0702], ["N", 0.6667, 0.3333, 0.0702], ["N", 0.8333, 0.6667, 0.0702], ["N", 0.8333, 0.1667, 0.0702], ["Ga", 0.0, 0.5, 0.1126], ["Ga", 0.1667, 0.8333, 0.1126], ["Ga", 0.0, 0.0, 0.1126], ["Ga", 0.1667, 0.3333, 0.1126], ["Ga", 0.3333, 0.6667, 0.1126], ["Ga", 0.3333, 0.1667, 0.1126], ["Ga", 0.5, 0.5, 0.1126], ["Ga", 0.6667, 0.8333, 0.1126], ["Ga", 0.5, 0.0, 0.1126], ["Ga", 0.6667, 0.3333, 0.1126], ["Ga", 0.8333, 0.6667, 0.1126], ["Ga", 0.8333, 0.1667, 0.1126], ["N", 0.1667, 0.6667, 0.1265], ["N", 0.3333, 1.0, 0.1265], ["N", 0.1667, 0.1667, 0.1265], ["N", 0.3333, 0.5, 0.1265], ["N", 0.5, 0.8333, 0.1265], ["N", 0.5, 0.3333, 0.1265], ["N", 0.6667, 0.6667, 0.1265], ["N", 0.8333, 1.0, 0.1265], ["N", 0.6667, 0.1667, 0.1265], ["N", 0.8333, 0.5, 0.1265], ["N", 0.0, 0.8333, 0.1265], ["N", 1.0, 0.3333, 0.1265], ["Ga", 0.1667, 0.6667, 0.1689], ["Ga", 0.3333, 1.0, 0.1689], ["Ga", 0.1667, 0.1667, 0.1689], ["Ga", 0.3333, 0.5, 0.1689], ["Ga", 0.5, 0.8333, 0.1689], ["Ga", 0.5, 0.3333, 0.1689], ["Ga", 0.6667, 0.6667, 0.1689], ["Ga", 0.8333, 1.0, 0.1689], ["Ga", 0.6667, 0.1667, 0.1689], ["Ga", 0.8333, 0.5, 0.1689], ["Ga", 0.0, 0.8333, 0.1689], ["Ga", 1.0, 0.3333, 0.1689], ["N", 0.0, 0.5, 0.1827], ["N", 0.1667, 0.8333, 0.1827], ["N", 0.0, 0.0, 0.1827], ["N", 0.1667, 0.3333, 0.1827], ["N", 0.3333, 0.6667, 0.1827], ["N", 0.3333, 0.1667, 0.1827], ["N", 0.5, 0.5, 0.1827], ["N", 0.6667, 0.8333, 0.1827], ["N", 0.5, 0.0, 0.1827], ["N", 0.6667, 0.3333, 0.1827], ["N", 0.8333, 0.6667, 0.1827], ["N", 0.8333, 0.1667, 0.1827], ["Ga", 0.0, 0.5, 0.2252], ["Ga", 0.1667, 0.8333, 0.2252], ["Ga", 0.0, 0.0, 0.2252], ["Ga", 0.1667, 0.3333, 0.2252], ["Ga", 0.3333, 0.6667, 0.2252], ["Ga", 0.3333, 0.1667, 0.2252], ["Ga", 0.5, 0.5, 0.2252], ["Ga", 0.6667, 0.8333, 0.2252], ["Ga", 0.5, 0.0, 0.2252], ["Ga", 0.6667, 0.3333, 0.2252], ["Ga", 0.8333, 0.6667, 0.2252], ["Ga", 0.8333, 0.1667, 0.2252], ["N", 0.1667, 0.6667, 0.239], ["N", 0.3333, 1.0, 0.239], ["N", 0.1667, 0.1667, 0.239], ["N", 0.3333, 0.5, 0.239], ["N", 0.5, 0.8333, 0.239], ["N", 0.5, 0.3333, 0.239], ["N", 0.6667, 0.6667, 0.239], ["N", 0.8333, 1.0, 0.239], ["N", 0.6667, 0.1667, 0.239], ["N", 0.8333, 0.5, 0.239], ["N", 0.0, 0.8333, 0.239], ["N", 1.0, 0.3333, 0.239], ["H", 0.3333, 1.0, 0.2611], ["H", 0.1667, 0.1667, 0.2611], ["H", 0.3333, 0.5, 0.2611], ["H", 0.5, 0.8333, 0.2611], ["H", 0.6667, 0.6667, 0.2611], ["H", 0.6667, 0.1667, 0.2611], ["H", 0.8333, 0.5, 0.2611], ["H", 0.0, 0.8333, 0.2611], ["H", 1.0, 0.3333, 0.2611], ["Zr", 0.7069, 0.3015, 0.8156], ["O", 0.1885, 0.7699, 0.859], ["O", 0.6794, 0.3405, 0.9602], ["O", 0.9718, 0.8632, 0.6992], ["Ti", 0.2876, 0.2855, 0.6678], ["Ti", 0.1529, 0.2331, 0.7816], ["O", 0.6632, 0.1134, 0.8405], ["O", 0.4859, 0.9671, 0.9602], ["Zr", 0.7441, 0.1062, 0.8799], ["O", 0.1964, 0.3672, 0.6445], ["O", 0.7441, 0.272, 0.9015], ["O", 0.0736, 0.6512, 0.9088], ["O", 0.8447, 0.2559, 0.6959], ["O", 0.5273, 0.6888, 0.7643], ["Ti", 0.3308, 0.3383, 0.8979], ["O", 0.8528, 0.0394, 0.913], ["O", 0.0401, 0.751, 0.7622], ["O", 0.8901, 0.5326, 0.6986], ["O", 0.9734, 0.9606, 0.6487], ["Ti", 0.49, 0.8342, 0.9403], ["O", 0.3415, 0.7384, 0.9076], ["O", 0.9716, 0.5155, 0.9607], ["O", 0.8007, 0.734, 0.7578], ["O", 0.8572, 0.6242, 0.866], ["O", 0.668, 0.9892, 0.7862], ["O", 0.8727, 0.2738, 0.8015], ["O", 0.0242, 0.2525, 0.7544], ["Ti", 0.885, 0.5341, 0.6619], ["O", 0.0058, 0.4774, 0.6468], ["Ti", 0.3198, 0.0773, 0.7865], ["Zr", 0.0364, 0.79, 0.8771], ["O", 0.5508, 0.9765, 0.9013], ["O", 0.1523, 0.0581, 0.7647], ["O", 0.6711, 0.8613, 0.9585], ["Zr", 0.6417, 0.5363, 0.9335], ["O", 0.8093, 0.4806, 0.7912], ["O", 0.855, 0.9802, 0.7528], ["Ti", 0.8172, 0.3472, 0.9381], ["O", 0.0287, 0.933, 0.8528], ["O", 0.1631, 0.181, 0.914], ["O", 0.8101, 0.5109, 0.9174], ["O", 0.8238, 0.6734, 0.9607], ["O", 0.4175, 0.0979, 0.7541], ["Zr", 0.0328, 0.3173, 0.6739], ["Ti", 0.3697, 0.8888, 0.886], ["Ti", 0.7961, 0.8173, 0.6729], ["O", 0.8528, 0.213, 0.958], ["O", 0.4187, 0.3179, 0.6967], ["Ti", 0.5972, 0.4513, 0.6812], ["O", 0.5648, 0.0701, 0.698], ["O", 0.1791, 0.3846, 0.807], ["O", 0.8579, 0.3896, 0.8501], ["O", 0.9887, 0.0062, 0.9583], ["O", 0.275, 0.1391, 0.6467], ["O", 0.2557, 0.9593, 0.9003], ["Ti", 0.2588, 0.7607, 0.8231], ["O", 0.6803, 0.6287, 0.69], ["Zr", 0.9866, 0.8843, 0.7439], ["Zr", 0.0306, 0.3674, 0.8333], ["Ti", 0.698, 0.064, 0.6756], ["O", 0.2412, 0.5971, 0.7637], ["Zr", 0.1719, 0.0132, 0.9344], ["O", 0.8619, 0.1726, 0.6475], ["O", 0.8652, 0.6772, 0.6469], ["O", 0.3336, 0.3214, 0.8595], ["O", 0.9748, 0.4658, 0.7468], ["O", 0.399, 0.7143, 0.8123], ["O", 0.7474, 0.8371, 0.8114], ["O", 0.1503, 0.4582, 0.7033], ["O", 0.3093, 0.1317, 0.9618], ["Ti", 0.4399, 0.3396, 0.8272], ["Ti", 0.123, 0.9551, 0.6718], ["O", 0.9429, 0.1834, 0.8574], ["Zr", 0.5905, 0.9019, 0.8249], ["Ti", 0.376, 0.5659, 0.7837], ["Ti", 0.1787, 0.5419, 0.9017], ["O", 0.1376, 0.3092, 0.9627], ["O", 0.9798, 0.1121, 0.8015], ["Ti", 0.9859, 0.5819, 0.7779], ["O", 0.1598, 0.8435, 0.6494], ["O", 0.0199, 0.3669, 0.9163], ["Ti", 0.8386, 0.1383, 0.7712], ["O", 0.4667, 0.4869, 0.808], ["O", 0.9753, 0.8353, 0.9168], ["O", 0.2837, 0.3943, 0.758], ["O", 0.5098, 0.3855, 0.9061], ["O", 0.4281, 0.8905, 0.8483], ["O", 0.3047, 0.4797, 0.9078], ["O", 0.7473, 0.2126, 0.7504], ["Ti", 0.764, 0.4427, 0.875], ["O", 0.6906, 0.7221, 0.9146], ["O", 0.5084, 0.5015, 0.9629], ["Zr", 0.4538, 0.148, 0.7139], ["Ti", 0.8093, 0.3524, 0.7237], ["O", 0.475, 0.4452, 0.6494], ["Ti", 0.7131, 0.8182, 0.7718], ["Zr", 0.908, 0.9957, 0.8372], ["O", 0.752, 0.9425, 0.6893], ["Ti", 0.8202, 0.8796, 0.9319], ["O", 0.1526, 0.506, 0.8649], ["O", 0.1234, 0.2017, 0.6865], ["O", 0.619, 0.378, 0.8481], ["O", 0.2572, 0.0267, 0.6991], ["O", 0.7183, 0.9257, 0.8592], ["O", 0.1293, 0.8246, 0.9601], ["Ti", 0.9839, 0.6689, 0.94], ["O", 0.4983, 0.216, 0.8055], ["O", 0.582, 0.9937, 0.6444], ["O", 0.6778, 0.7827, 0.6441], ["O", 0.6418, 0.3473, 0.7123], ["Ti", 0.0221, 0.2201, 0.9347], ["O", 0.372, 0.6873, 0.9612], ["O", 0.2747, 0.9087, 0.8027], ["Ti", 0.1459, 0.4426, 0.7423], ["O", 0.6953, 0.391, 0.6512], ["O", 0.2744, 0.2031, 0.8068], ["O", 0.0922, 0.5957, 0.8112]]}, "definitions": "The barrier for holes is the channel's valence edge less the insulator's, and that for electrons is the insulator's conduction edge less the channel's. By our own rule, the glass's valence edge passes over one filled level for every 20 anions, which in oxides usually puts it 0.2 to 0.7 eV under the highest, and with nitrogen can put it further. Its conduction edge passes over up to as many empty levels that are spread over fewer than ten atoms.", "run_times": ["r²SCAN and HSE06 on the channel's crystal (4 atoms): 11 s on 16 vCPUs (Intel Xeon).", "melt, quench and vibrations of the glass with PET-MAD, 6 runs (102 atoms): 931 to 2,815 s each on 4 vCPUs (AMD EPYC, Intel Xeon).", "r²SCAN relaxation of the glass in the DFT code, 6 runs (102 atoms): 165 to 732 s each on 16 vCPUs (AMD EPYC, Intel Xeon).", "levels of the glass in the DFT code, once with HSE06 and twice with dielectric-dependent PBE0, 6 runs (102 atoms): 257 to 531 s each on 16 vCPUs (AMD EPYC, Intel Xeon).", "melt and quench of the insulator on the channel with PET-MAD, 10 runs (285 atoms): 976 to 1,726 s each on 16 vCPUs (AMD EPYC, Intel Xeon).", "r²SCAN relaxation of the stack in the DFT code, 10 runs (375 atoms): 345 to 921 s each on 16 vCPUs (AMD EPYC, Intel Xeon)."]}